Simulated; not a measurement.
{"formula": "MgNb4Pt5", "space_group": "P4/mmm", "property": "electric field gradients and quadrupole couplings", "method": {"name": "r²SCAN", "program": "dft", "known_error": "These runs use's own PAW data, which differ from the ground state's."}, "notes": ["The gradients are for atoms at rest. Vzz is the tensor's principal value of largest size. A coupling is the size of eQVzz/h, for the isotope's tabulated quadrupole moment Q (Stone, IAEA, INDC(NDS)-0833, 2021). A site's number counts its element's sites in the structure's order.", "Spin–orbit coupling is left out, which can move the gradients at and beside Pt. In our tests it moved some heavy elements' by next to nothing, and Bi's in Bi₂Se₃ by over half."], "caution": "Some of these results are doubtful; see the notes after them.", "structure": {"cell": {"a": 2.827, "c": 20.026}, "sites": [["Mg", "1a", 0, 0, 0], ["Nb", "2g", 0, 0, 0.194], ["Nb", "2g", 0, 0, 0.3981], ["Pt", "1d", 0.5, 0.5, 0.5], ["Pt", "2h", 0.5, 0.5, 0.0953], ["Pt", "2h", 0.5, 0.5, 0.2958]], "relaxed_in": "r²SCAN", "starting_structure": "a calculated one from the Alexandria database"}, "values": {"sites": {"Mg": {"Vzz_1e21_V_per_m2": 0.0}, "Nb1": {"Vzz_1e21_V_per_m2": 0.1, "asymmetry": 0.0, "isotope": "93Nb", "quadrupole_coupling_size_MHz": 0.745, "highest_NQR_line_MHz": 0.124}, "Nb2": {"Vzz_1e21_V_per_m2": 1.24, "asymmetry": 0.0, "isotope": "93Nb", "quadrupole_coupling_size_MHz": 9.57, "highest_NQR_line_MHz": 1.6}, "Pt1": {"Vzz_1e21_V_per_m2": -14.1, "asymmetry": 0.0, "Vzz_axis": "along c"}, "Pt2": {"Vzz_1e21_V_per_m2": 11.2, "asymmetry": 0.0, "Vzz_axis": "along c"}, "Pt3": {"Vzz_1e21_V_per_m2": -14.9, "asymmetry": 0.0, "Vzz_axis": "along c"}}}, "ground_state": {"method": "r²SCAN", "program": "dft", "energy_above_hull_meV_per_atom": 5, "magnetic_order": "none"}, "notes_on_the_results": {"notes": ["By Löwdin's projections in the DFT code, Pt1's d orbitals hold 8.82 electrons, and dxy + dx²−y² − (dxz + dyz)/2 − dz² is +0.03, with z along the axis of Vzz; Pt2's d orbitals hold 9.07 electrons, and dxy + dx²−y² − (dxz + dyz)/2 − dz² is −0.05, with z along the axis of Vzz; Pt3's d orbitals hold 8.83 electrons, and dxy + dx²−y² − (dxz + dyz)/2 − dz² is +0.01, with z along the axis of Vzz. These counts move charge from anions to cations, so they compare only between sites with like neighbours, and to about 0.03 electron. A positive imbalance makes Vzz more positive, but uneven p orbitals, which aren't counted, often outweigh it.", "At Mg, Vzz is under 0.005 in size, and is counted as zero.", "The gradient at Pt1, Pt2 and Pt3 is what is left of large parts that cancel.", "At Nb1 and Nb2, a coarser mesh of k-points may change the gradient by up to a quarter, or by 0.04 × 10²¹ V/m² where it is small.", "We haven't compared a gradient at Pt1, Pt2 and Pt3 with measurement, so the known error doesn't cover it."]}, "run_times": {"this_property": ["r²SCAN single point with electric field gradients (10 atoms, 2,646 k-points): 1.7 min on 4 vCPUs (Intel Xeon).", "r²SCAN single point with electric field gradients on a coarser k-mesh as a check (10 atoms, 1,156 k-points): 63 s on 4 vCPUs (Intel Xeon).", "r²SCAN single point (10 atoms, 576 k-points): 29 s on 4 vCPUs (AMD EPYC).", "Together these used 13 vCPU-minutes."]}}